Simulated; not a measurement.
{"formula": "Ba2Sn2Sb2As", "space_group": "C2/m", "property": "plasma frequency and Fermi velocity", "method": {"name": "r²SCAN+rVV10", "program": "The DFT code and BoltzTraP2 26.3.1", "known_error": "In our tests on 28 metals, its plasma frequencies missed the measured ones by 13% in the median and were mostly too high, most of all in the magnets Fe and FeSn, at 1.7 and 2.6 times the measured."}, "notes": ["BoltzTraP2 interpolated the bands from 242 irreducible k-points. The sums over the Fermi surface are at 300 K, without spin–orbit coupling. The plasma frequency is Drude's, unscreened. All electrons are taken to have one mean free path λ, which isn't calculated. Correlations that make electrons heavier are left out."], "caution": "The crystal's structure or ground state is in some doubt; see the notes after the results.", "structure": {"cell": {"a": 13.2, "b": 4.241, "c": 9.568, "beta": 118.53}, "sites": [["Ba", "4i", 0.4537, 0, 0.7112], ["Sn", "4i", 0.2303, 0, 0.1198], ["Sb", "4i", 0.1661, 0, 0.647], ["As", "2a", 0, 0, 0]], "relaxed_in": "r²SCAN+rVV10", "starting_structure": "a calculated one from the Alexandria database"}, "values": {"plasma_frequency_eV": 2.24, "rms_fermi_velocity_1e5_m_per_s": 4.75, "resistivity_times_mean_free_path_1e-16_ohm_m2": 51.9, "lowest_plasma_frequency_eV": 1.35, "highest_plasma_frequency_eV": 2.92, "resistivity_times_mean_free_path_along_best_axis_1e-16_ohm_m2": 30.3, "resistivity_times_mean_free_path_along_worst_axis_1e-16_ohm_m2": 118}, "ground_state": {"method": "r²SCAN+rVV10", "program": "dft", "energy_above_hull_meV_per_atom": 68, "magnetic_order": "none"}, "notes_on_the_results": {"notes": ["The plasma frequency is 2.92 eV along b, 2.16 at 5° from the normal to the bc plane and 1.35 at 5° from c, with a root mean square of 2.24. On their own k-mesh, these sums have 0.29 states per eV and atom at the Fermi level.", "The resistivity times λ is 30.3 × 10⁻¹⁶ Ω m² along b, 61.3 at 14° from the normal to the bc plane and 118 at 14° from c, with a harmonic mean of 51.9.", "The remaining notes are on the crystal's structure and ground state.", "The crystal's relaxation moved far from the starting structure."]}, "run_times": {"this_property": ["r²SCAN+rVV10 single point with band energies, 3 runs (7 atoms, 200 k-points): from 10 s (bands at 242 k-points) to 16 s (bands at 88 k-points) on 16 vCPUs (AMD EPYC), summing to 40 s.", "BoltzTraP2, band interpolation and Boltzmann transport, 2 runs (7 atoms, 4 bands): 3 s (88 irreducible k-points) and 3 s (242 irreducible k-points) on 4 vCPUs (AMD EPYC).", "Together these used 11 vCPU-minutes."]}}